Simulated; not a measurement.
{"formula": "VFeRuGa", "space_group": "F-43m", "property": "plasma frequency and Fermi velocity", "method": {"name": "r²SCAN", "program": "The DFT code and BoltzTraP2 26.3.1", "known_error": "In our tests on 28 metals, its plasma frequencies missed the measured ones by 13% in the median and were mostly too high, most of all in the magnets Fe and FeSn, at 1.7 and 2.6 times the measured."}, "notes": ["BoltzTraP2 interpolated the bands from 213 irreducible k-points. The sums over the Fermi surface are at 300 K, without spin–orbit coupling, averaged over magnetic domains. The plasma frequency is Drude's, unscreened. All electrons are taken to have one mean free path λ, which isn't calculated. Correlations that make electrons heavier are left out.", "These are the figures of the magnetic order that is given, and can change much with that order.", "The remaining notes are on the crystal's structure and ground state.", "r²SCAN puts the magnetic metals Cr, Fe and Co too low in energy beside many of their compounds, so one that has been made can seem unstable, most of all where that element is among its competing phases."], "caution": "Some of these results are doubtful; see the notes after them.", "structure": {"cell": {"a": 5.853}, "sites": [["V", "4a", 0, 0, 0], ["Fe", "4c", 0.25, 0.25, 0.25], ["Ru", "4d", 0.75, 0.75, 0.75], ["Ga", "4b", 0.5, 0.5, 0.5]], "relaxed_in": "r²SCAN", "starting_structure": "a calculated one from the Open Quantum Materials Database"}, "values": {"plasma_frequency_eV": 1.12, "rms_fermi_velocity_1e5_m_per_s": 2.68, "resistivity_times_mean_free_path_1e-16_ohm_m2": 106}, "ground_state": {"method": "r²SCAN", "program": "dft", "energy_above_hull_meV_per_atom": 57, "magnetic_order": "antiferromagnetic"}, "notes_on_the_results": {"notes": ["On their own k-mesh, these sums have 0.084 states per eV and atom at the Fermi level.", "In this method it has few carriers, whose number rests on a slight overlap of the bands, so these figures are only rough.", "The remaining notes are on the crystal's structure and ground state.", "Only some starts reach its moments, and DFT often gives such a metal moments that the real one lacks, so this one's may not be real."]}, "run_times": {"this_property": ["r²SCAN single point with band energies, 3 runs (8 atoms, 2,048 k-points, spin-polarised): from 36 s (bands at 213 k-points) to 46 s (bands at 320 k-points) on 16 vCPUs (AMD EPYC), summing to 2.0 min.", "BoltzTraP2, band interpolation and Boltzmann transport, 2 runs (8 atoms, 12 bands): 6 s (98 irreducible k-points) and 6 s (213 irreducible k-points) on 4 vCPUs (AMD EPYC).", "Together these used 33 vCPU-minutes."]}}